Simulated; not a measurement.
{"formula": "Ag3Ga2AlSe6", "space_group": "I-4", "property": "band gap under pressure", "method": {"name": "r²SCAN, from cells of slightly less and more volume with the shape and atoms relaxed, at 0 K", "program": "dft", "known_error": "In our tests of r²SCAN on nine mostly stiff crystals without moments, the gap's dE/d ln V was on average 1.0 eV from the measured one and its dE/dP 7 meV per GPa, though a soft crystal's error per GPa can be many times that."}, "notes": ["The remaining notes are on the crystal's structure and ground state.", "r²SCAN puts Cu's and Ag's filled d levels too high, so such a compound's gap is typically 0.6 to 1.1 eV too narrow, and can close."], "structure": {"cell": {"a": 6.013, "c": 32.902}, "sites": [["Ag", "2a", 0, 0, 0], ["Ag", "2c", 0, 0.5, 0.25], ["Ag", "4e", 0, 0, 0.3341], ["Ag", "4f", 0, 0.5, 0.5832], ["Ga", "2b", 0, 0, 0.5], ["Ga", "2d", 0, 0.5, 0.75], ["Ga", "4e", 0, 0, 0.1667], ["Al", "4f", 0, 0.5, 0.0832], ["Se", "8g", 0.2147, 0.2506, 0.1244], ["Se", "8g", 0.2151, 0.251, 0.4581], ["Se", "8g", 0.2182, 0.2505, 0.7918]], "relaxed_in": "r²SCAN", "starting_structure": "a guess, made by putting other elements into another crystal's structure, and relaxing or resizing it with learned potentials"}, "values": {"gap_slope_with_pressure_meV_per_GPa": 50.2, "gap_slope_with_log_volume_eV": -2.91, "least_direct_gap_slope_with_log_volume_eV": -2.91, "hydrostatic_bulk_modulus_GPa": 58.0}, "ground_state": {"method": "r²SCAN", "program": "dft", "energy_above_hull_meV_per_atom": 0, "band_gap_eV": 1.13, "magnetic_order": "none"}, "notes_on_the_results": {"notes": ["With 2% less and more volume (steps of 0.02 in ln V), and the shape and atoms relaxed, the pressure changes by +1.21 and −1.10 GPa, which is a bulk modulus of 58.0 GPa. Each 1% of volume changes a by 0.28% and c by 0.44%.", "The r²SCAN gap changes by +60 meV when squeezed and by −57 meV when stretched, so dE/d ln V is −2.91 eV and dE/dP is 50.2 meV per GPa.", "The gap stays direct, so the least direct gap has nearly the same slope."]}, "run_times": {"this_property": ["r²SCAN relaxation in a fixed cell, 7 runs (24 atoms, 72 k-points): from 32 s (2 steps) to 62 s (3 steps) on 16 vCPUs (AMD EPYC), summing to 5.6 min.", "r²SCAN single point with band energies, 3 runs (24 atoms, 25 k-points, bands at 35 k-points): 33 to 35 s each on 16 vCPUs (AMD EPYC), summing to 1.7 min.", "Together these used 1.9 vCPU-hours."]}}